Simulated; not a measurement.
{"formula": "PtCuZnAl", "space_group": "F-43m", "property": "relaxed structure and formation energy", "method": {"name": "r²SCAN", "program": "our DFT code", "known_error": "On alloys and other crystals with few anions or none in our tests, it missed measured formation enthalpies by 0.05 eV per atom and volumes by 1.5% on average. Its competing phases and elements may have used any of our builds. Put on one zero, their energies agreed within 0.13 meV per atom in nine of ten, but about one magnetic run in fifty ended in another state."}, "notes": ["A learned potential took the relaxation's first steps, and DFT finished it. No distortion of lower symmetry was looked for, except any that an order of spins or orbitals brings, so the crystal may be unstable against one.", "The values with spin–orbit coupling rest on a further run, with no atom moved. All the others leave it out. In our tests on six compounds, our DFT code and VASP differed by 0.01 eV per atom on average in the coupling's effect on the formation energy.", "The hull is built from a list of measured and predicted phases of these elements, in the same method. Most of those were relaxed by a learned potential and then loosely by DFT, which in a few left the potential's cell as it was.", "In our tests the cohesive energies of 22 transition metals missed by 0.4 eV per atom on average, and a compound carries its elements' errors in proportion.", "The states at the Fermi level are averaged over about 0.1 eV.", "The formation energy is relative to fcc Pt, fcc Cu, hcp Zn and fcc Al.", "Our list of phases has no other structure of this formula, so none was compared."], "structure": {"cell": {"a": 6.011}, "sites": [["Pt", "4a", 0, 0, 0], ["Cu", "4b", 0.5, 0.5, 0.5], ["Zn", "4c", 0.25, 0.25, 0.25], ["Al", "4d", 0.75, 0.75, 0.75]], "relaxed_in": "r²SCAN", "before_relaxation": {"source": "a calculated one from the Open Quantum Materials Database", "space_group": "F-43m", "cell": {"a": 6.064}, "sites": [["Pt", "4a", 0, 0, 0], ["Cu", "4b", 0.5, 0.5, 0.5], ["Zn", "4c", 0.25, 0.25, 0.25], ["Al", "4d", 0.75, 0.75, 0.75]]}}, "values": {"formation_energy_eV_per_atom": -0.555, "energy_above_hull_meV_per_atom": 55, "cohesive_energy_eV_per_atom": 4.21, "band_gap_eV": 0.0, "states_at_fermi_level_per_eV_per_atom": 0.26, "unenhanced_sommerfeld_coefficient_mJ_per_K2_per_mol_of_atoms": 0.62, "density_g_per_cm3": 10.74, "volume_Å3_per_atom": 13.57, "magnetic_order": "none", "formation_energy_with_spin_orbit_eV_per_atom": -0.542, "band_gap_with_spin_orbit_eV": 0.0, "states_at_fermi_level_with_spin_orbit_per_eV_per_atom": 0.27, "dimensions_of_bonding": 3, "is_polar": false, "nearest_neighbours_Å": {"Cu–Zn": 2.6, "Pt–Al": 2.6, "Pt–Zn": 2.6}, "neighbours": {"Pt": "4 Zn at 2.60 Å, 4 Al at 2.60 Å and 6 Cu at 3.01 Å", "Cu": "4 Zn at 2.60 Å, 4 Al at 2.60 Å and 6 Pt at 3.01 Å", "Zn": "4 Pt at 2.60 Å, 4 Cu at 2.60 Å and 6 Al at 3.01 Å", "Al": "4 Pt at 2.60 Å, 4 Cu at 2.60 Å and 6 Zn at 3.01 Å"}, "lowest_mixture_of_other_formulas": [{"formula": "PtAl", "space_group": "P2_13", "share_of_atoms": 0.5, "formation_energy_eV_per_atom": -1.11, "structure_is_from": "the Materials Project"}, {"formula": "Cu5Zn8", "space_group": "I-43m", "share_of_atoms": 0.342, "formation_energy_eV_per_atom": -0.126, "structure_is_from": "the Materials Project"}, {"formula": "Cu3Zn", "space_group": "Pm-3m", "share_of_atoms": 0.158, "formation_energy_eV_per_atom": -0.076, "structure_is_by_analogy": true}], "energy_above_that_mixture_meV_per_atom": 55}, "notes_on_the_results": {"notes": ["No lower state came from starting with parallel spins."]}, "run_times": {"relaxation_and_ground_state": ["The learned potential PET-MAD, first guess at the structure, which DFT may not use (4 atoms): 11 s on 4 vCPUs (Intel Xeon).", "Our DFT code, r²SCAN single point, 4 runs (4 atoms): from 4 s (8×8×8 k-mesh, light settings) to 6 s (6×6×6 k-mesh, spin-polarised) on 4 vCPUs (AMD EPYC), summing to 19 s.", "Our DFT code, r²SCAN relaxation, 2 runs (4 atoms, 5 steps): 7 s (9×9×9 k-mesh) and 14 s (16×16×16 k-mesh) on 4 vCPUs (AMD EPYC).", "Our DFT code, r²SCAN single point with band energies (4 atoms, 9×9×9 k-mesh, bands at 145 k-points): 8 s on 4 vCPUs (AMD EPYC).", "Our DFT code, r²SCAN single point with density of states (4 atoms, 14×14×14 k-mesh): 10 s on 4 vCPUs (AMD EPYC).", "Our DFT code, r²SCAN+SOC single point with density of states (4 atoms, 14×14×14 k-mesh): 12 s on 16 vCPUs (AMD EPYC).", "Together these used 7.8 vCPU-minutes."]}}